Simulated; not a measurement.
{"formula": "AgTiVO5", "space_group": "C2/c", "property": "effective masses", "method": {"name": "r²SCAN without spin–orbit coupling or phonons, as the bare bands' conductivity masses, averaged over each edge's carriers at 300 K", "program": "The DFT code and BoltzTraP2 26.3.1"}, "notes": ["A carrier's mass is the harmonic mean over directions.", "The distance to the next band is the least at one k-point, among the states within 0.1 eV of the edge.", "Coordinates of k are in the reciprocal axes of the conventional cell.", "The remaining notes are on the crystal's structure and ground state.", "r²SCAN puts Cu's and Ag's filled d levels too high, so such a compound's gap is typically 0.8 to 1.5 eV too narrow, and can close."], "caution": "Some of these results are doubtful; see the notes after them.", "values": {"electron_mass_mₑ": 1.1, "electron_masses_by_direction_mₑ": {"at 11° from [101]": 0.67, "along b": 1.3, "at 8° from [10−1]": 1.9}, "electron_density_of_states_mass_mₑ": 1.2, "effective_density_of_conduction_states_at_300_K_per_cm3": 3.1e+19, "conduction_bottom_at": "zone-boundary point k = (0, 1, 0)", "distance_to_the_next_conduction_band_eV": 0.35, "hole_mass_mₑ": 5.6, "hole_masses_by_direction_mₑ": {"at 8° from [101]": 3.8, "along b": 5.0, "at 11° from [10−1]": 15}, "hole_density_of_states_mass_mₑ": 13, "effective_density_of_valence_states_at_300_K_per_cm3": 1.1e+21, "valence_top_at": "near k = (0.22, 0.29, −0.17)", "distance_to_the_next_valence_band_eV": 0.1}, "structure": {"cell": {"a": 6.849, "b": 8.91, "c": 7.201, "beta": 113.61}, "sites": [["Ag", "4e", 0, 0.3223, 0.25], ["Ti", "4a", 0, 0, 0], ["V", "4e", 0, 0.6787, 0.25], ["O", "4e", 0, 0.061, 0.25], ["O", "8f", 0.0977, 0.2067, 0.6161], ["O", "8f", 0.1994, 0.4328, 0.9123]], "relaxed_in": "r²SCAN", "starting_structure": "a calculated one from the Alexandria database"}, "ground_state": {"method": "r²SCAN", "program": "dft", "energy_above_hull_meV_per_atom": 27, "magnetic_order": "none"}, "notes_on_the_results": {"notes": ["The gap of these bands, 1.61 eV, is well under HSE06's with spin–orbit coupling, 2.74, so their edges may be other states than the real ones, or have other shapes."], "on_the_method": {"known_error": "We have no test on bands as narrow as its holes', whose masses depend strongly on the functional, and whose real carriers often hop as small polarons."}}, "run_times": {"this_property": ["r²SCAN single point with band energies, 5 runs (16 atoms, 48 k-points): from 8 s (bands at 86 k-points) to 17 s (bands at 320 k-points) on 16 vCPUs (AMD EPYC), summing to 63 s.", "r²SCAN single point with band energies (16 atoms, 48 k-points, bands at 1 k-point): 9 s on 4 vCPUs (AMD EPYC).", "BoltzTraP2, band interpolation and Boltzmann transport (16 atoms, 6 bands, 538 irreducible k-points): 7 s on 4 vCPUs (Intel Xeon).", "Together these used 18 vCPU-minutes."]}}